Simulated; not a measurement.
{"formula": "MnFeTe4", "space_group": "P2/m", "property": "band gap", "method": {"name": "HSE06, without phonons or spin–orbit coupling", "program": "dft", "known_error": "In our tests HSE06 left no gap in two magnets that are measured to have one of about 1 eV or more."}, "notes": ["The calculation keeps the crystal's symmetry, so it could miss a gap that needs orbitals or charges to order, or atoms to pair.", "The remaining notes are on the crystal's structure and ground state.", "r²SCAN+rVV10 can give a metal moments that are too large, or that the real one lacks, and can choose the wrong order."], "values": {"band_gap_eV": 0.0}, "structure": {"cell": {"a": 5.813, "b": 3.948, "c": 6.649, "beta": 89.67}, "sites": [["Mn", "1a", 0, 0, 0], ["Fe", "1f", 0, 0.5, 0.5], ["Te", "2m", 0.2464, 0, 0.342], ["Te", "2n", 0.2582, 0.5, 0.8301]], "relaxed_in": "r²SCAN+rVV10", "starting_structure": "a calculated one from the Alexandria database"}, "ground_state": {"method": "r²SCAN+rVV10", "program": "dft", "energy_above_hull_meV_per_atom": 48, "band_gap_eV": 0.0, "band_gap_with_spin_orbit_eV": 0.0, "magnetic_order": "ferromagnetic"}, "notes_on_the_results": {"notes": ["Neither spin has a gap at the Fermi level in HSE06."]}, "run_times": {"this_property": ["HSE06 single point with band energies, 2 runs (6 atoms, 96 k-points, bands at 12 k-points, spin-polarised): 57 to 89 s each on 16 vCPUs (AMD EPYC).", "PBEsol+U single point, 2 runs (6 atoms, 18 k-points, spin-polarised): 5 s each on 4 vCPUs (AMD EPYC).", "PBEsol+U search for the lowest filling of the orbitals (6 atoms, 18 k-points, spin-polarised, light settings): 13 s on 4 vCPUs (AMD EPYC).", "Together these used 40 vCPU-minutes."]}}